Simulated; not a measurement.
{"formula": "YNi8In3", "space_group": "R3m", "property": "electric field gradients and quadrupole couplings", "method": {"name": "r²SCAN", "program": "our DFT code", "known_error": "In our tests on 74 crystals, 83 quadrupole couplings of various elements lay typically 10% from the measured ones, and within 25% four times in five, though small ones can be far off."}, "notes": ["The gradients are for atoms at rest. Vzz is the tensor's principal value of largest size. A coupling is the size of eQVzz/h, for the isotope's tabulated quadrupole moment Q (Stone, IAEA, INDC(NDS)-0833, 2021). A site's number counts its element's sites in the structure's order.", "Spin–orbit coupling is left out, which can move the gradients at and beside In. In our tests it moved some heavy elements' by next to nothing, and Bi's in Bi₂Se₃ by over half.", "The gradient at Ni1, Ni2, Ni3 and Ni4 is less sure than the known error says. In our repeats of gradients over 0.3 × 10²¹ V/m² that passed our other checks, our DFT code's and VASP's sizes differed by over a quarter at 17 of 48 sites of Ni and 12 of 44 of Ir, against 4% of all others."], "caution": "Some of these results are doubtful; see the notes after them.", "structure": {"cell": {"a": 4.895, "c": 24.179}, "sites": [["Y", "3a", 0, 0, 0], ["Ni", "3a", 0, 0, 0.1882], ["Ni", "3a", 0, 0, 0.6886], ["Ni", "9b", 0.165, 0.835, 0.7728], ["Ni", "9b", 0.1668, 0.8332, 0.27], ["In", "3a", 0, 0, 0.3799], ["In", "3a", 0, 0, 0.5023], ["In", "3a", 0, 0, 0.8741]], "relaxed_in": "r²SCAN", "starting_structure": "a calculated one from the Alexandria database"}, "values": {"sites": {"Y": {"Vzz_1e21_V_per_m2": -1.54, "asymmetry": 0.0}, "Ni1": {"Vzz_1e21_V_per_m2": -3.23, "asymmetry": 0.0, "isotope": "61Ni", "quadrupole_coupling_size_MHz": 12.7, "highest_NQR_line_MHz": 6.33}, "Ni2": {"Vzz_1e21_V_per_m2": -3.71, "asymmetry": 0.0, "isotope": "61Ni", "quadrupole_coupling_size_MHz": 14.5, "highest_NQR_line_MHz": 7.27}, "Ni3": {"Vzz_1e21_V_per_m2": -3.79, "asymmetry": 0.06, "isotope": "61Ni", "quadrupole_coupling_size_MHz": 14.8, "highest_NQR_line_MHz": 7.42}, "Ni4": {"Vzz_1e21_V_per_m2": -3.84, "asymmetry": 0.24, "isotope": "61Ni", "quadrupole_coupling_size_MHz": 15.0, "highest_NQR_line_MHz": 7.59}, "In1": {"Vzz_1e21_V_per_m2": 4.53, "asymmetry": 0.0, "Vzz_axis": "along c (towards a neighbouring In)", "isotope": "115In", "quadrupole_coupling_size_MHz": 84.6, "highest_NQR_line_MHz": 14.1}, "In2": {"Vzz_1e21_V_per_m2": 0.17, "asymmetry": 0.0, "Vzz_axis": "along c (towards a neighbouring In)", "isotope": "115In", "quadrupole_coupling_size_MHz": 3.24, "highest_NQR_line_MHz": 0.54}, "In3": {"Vzz_1e21_V_per_m2": -3.91, "asymmetry": 0.0, "Vzz_axis": "along c (towards a neighbouring Y)", "isotope": "115In", "quadrupole_coupling_size_MHz": 72.9, "highest_NQR_line_MHz": 12.1}}}, "ground_state": {"method": "r²SCAN", "program": "our DFT code", "energy_above_hull_meV_per_atom": 66, "magnetic_order": "none"}, "notes_on_the_results": {"notes": ["At In2, a coarser mesh of k-points changes the gradient by 16%.", "By Löwdin's projections, In1's p orbital along the axis of Vzz holds 0.77 electrons, and the two across it 0.84 each on average; In2's p orbital along the axis of Vzz holds 0.77 electrons, and the two across it 0.79 each on average; In3's p orbital along the axis of Vzz holds 0.87 electrons, and the two across it 0.79 each on average. These counts move charge from anions to cations, so they compare only between sites with like neighbours, and to about 0.03 electron. In our tests an imbalance of under 0.2 electron followed the gradient poorly.", "At Y, Ni1, Ni2, Ni3 and Ni4, a coarser mesh of k-points may change the gradient by up to a quarter, or by 0.04 × 10²¹ V/m² where it is small."]}, "run_times": {"this_property": ["Our DFT code, r²SCAN single point with electric field gradients (12 atoms, 1,323 k-points): 26 s on 16 vCPUs (AMD EPYC).", "Our DFT code, r²SCAN single point with electric field gradients (12 atoms, 500 k-points): 45 s on 4 vCPUs (AMD EPYC).", "Our DFT code, r²SCAN single point (12 atoms, 512 k-points, spin-polarised): 4.7 min on 16 vCPUs (AMD EPYC).", "Together these used 85 vCPU-minutes."]}}